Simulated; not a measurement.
{"formula": "ScCrIr2Sb2", "space_group": "Pmn2_1", "property": "band gap", "method": {"name": "HSE06, without phonons or spin–orbit coupling", "program": "dft", "known_error": "In our tests HSE06 closed several narrow gaps, of up to 0.3 eV, and an optical one of 0.75 eV. A zero can also be false where the real crystal has a lower symmetry."}, "notes": ["The run keeps the crystal's symmetry, so it could miss a gap that needs orbitals or charges to order.", "The remaining notes are on the crystal's structure and ground state.", "r²SCAN puts the magnetic metals Cr, Fe and Co too low in energy beside many of their compounds, so one that has been made can seem unstable, most of all where that element is among its competing phases.", "A non-collinear magnetic order, of which none was calculated, may be lower.", "r²SCAN can give a metal moments that are too large, or that the real one lacks, and can choose the wrong order."], "caution": "The crystal's structure or ground state is in some doubt; see the notes after the results.", "values": {"band_gap_eV": 0.0}, "structure": {"cell": {"a": 4.393, "b": 8.756, "c": 6.184}, "sites": [["Sc", "2a", 0, 0.1262, 0], ["Cr", "2a", 0, 0.6227, 0.0111], ["Ir", "2a", 0, 0.3836, 0.2677], ["Ir", "2a", 0, 0.8636, 0.2428], ["Sb", "2a", 0, 0.1242, 0.4959], ["Sb", "2a", 0, 0.6255, 0.5193]], "relaxed_in": "r²SCAN", "starting_structure": "a calculated one from the Open Quantum Materials Database"}, "ground_state": {"method": "r²SCAN", "program": "dft", "energy_above_hull_meV_per_atom": 13, "band_gap_eV": 0.0, "band_gap_with_spin_orbit_eV": 0.0, "magnetic_order": "antiferromagnetic"}, "notes_on_the_results": {"notes": ["The remaining notes are on the crystal's structure and ground state.", "In its magnetic order, a distortion strains the crystal by up to 0.4% and shifts atoms by up to 0.02 Å, which is averaged out in the structure that is given."]}, "run_times": {"this_property": ["HSE06 single point with band energies (24 atoms, 45 k-points, bands at 13 k-points, spin-polarised): 11 min on 32 vCPUs (Intel Xeon).", "HSE06 single point (24 atoms, 45 k-points, spin-polarised): 5.3 min on 32 vCPUs (Intel Xeon).", "Together these used 8.8 vCPU-hours."]}}